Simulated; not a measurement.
{"formula": "Ti2NbV", "space_group": "F-43m", "property": "plasma frequency and Fermi velocity", "method": {"name": "r²SCAN", "program": "The DFT code and BoltzTraP2 26.3.1", "known_error": "In our tests on 28 metals, its plasma frequencies missed the measured ones by 13% in the median and were mostly too high, most of all in the magnets Fe and FeSn, at 1.7 and 2.6 times the measured."}, "notes": ["BoltzTraP2 interpolated the bands from 104 irreducible k-points. The sums over the Fermi surface are at 300 K, without spin–orbit coupling. The plasma frequency is Drude's, unscreened. All electrons are taken to have one mean free path λ, which isn't calculated. Correlations that make electrons heavier are left out.", "These are the figures of the magnetic order that is given, and can change much with that order.", "The remaining notes are on the crystal's structure and ground state.", "r²SCAN can give a metal moments that are too large, or that the real one lacks, and can choose the wrong order."], "values": {"plasma_frequency_eV": 3.82, "rms_fermi_velocity_1e5_m_per_s": 3.52, "resistivity_times_mean_free_path_1e-16_ohm_m2": 12.5, "spin_polarisation_of_current_percent": 42}, "structure": {"cell": {"a": 6.488}, "sites": [["Ti", "4a", 0, 0, 0], ["Ti", "4c", 0.25, 0.25, 0.25], ["Nb", "4b", 0.5, 0.5, 0.5], ["V", "4d", 0.75, 0.75, 0.75]], "relaxed_in": "r²SCAN", "starting_structure": "a calculated one from the Open Quantum Materials Database"}, "ground_state": {"method": "r²SCAN", "program": "dft", "energy_above_hull_meV_per_atom": 26, "magnetic_order": "ferrimagnetic"}, "notes_on_the_results": {"notes": ["The mean plasma frequency is 3.21 eV for the majority spin and 2.06 eV for the minority spin, which add in squares. In these sums the two spins have 0.61 and 0.16 states per eV and atom, with root-mean-square velocities of 3.32 and 4.21 × 10⁵ m/s. With one relaxation time, the current's spin polarisation is 42%, in favour of the majority spin."]}, "run_times": {"this_property": ["r²SCAN single point with band energies, 2 runs (4 atoms, 15×15×15 k-mesh, spin-polarised): 21 s (bands at 47 k-points) and 25 s (bands at 104 k-points) on 4 vCPUs (AMD EPYC).", "r²SCAN single point with band energies (4 atoms, 15×15×15 k-mesh, bands at 320 k-points, spin-polarised): 14 s on 16 vCPUs (AMD EPYC).", "BoltzTraP2, band interpolation and Boltzmann transport, 2 runs (4 atoms, 10 bands): 9 s (47 irreducible k-points) and 10 s (104 irreducible k-points) on 4 vCPUs (AMD EPYC).", "Together these used 8.1 vCPU-minutes."]}}